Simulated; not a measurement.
{"formula": "C5H10Br2O2", "space_group": "P2_1/c", "property": "effective masses", "method": {"name": "r²SCAN+rVV10 without spin–orbit coupling or phonons, as the bare bands' conductivity masses, averaged over each edge's carriers at 300 K", "program": "The DFT code and BoltzTraP2 26.3.1"}, "notes": ["A carrier's mass is the harmonic mean over directions.", "The distance to the next band is the least at one k-point, among the states within 0.1 eV of the edge.", "Coordinates of k are in the reciprocal axes of the conventional cell.", "The remaining notes are on the crystal's structure and ground state.", "In a crystal of molecules, the gap in r²SCAN+rVV10 was typically 35 to 45% narrower than by G₀W₀ in our tests."], "caution": "Some of these results are doubtful; see the notes after them.", "structure": {"cell": {"a": 5.51, "b": 9.421, "c": 15.408, "beta": 102.91}, "sites": [["C", "4e", 0.008, 0.2255, 0.4858], ["C", "4e", 0.0213, 0.3173, 0.4063], ["C", "4e", 0.2308, 0.5255, 0.7149], ["C", "4e", 0.2412, 0.6392, 0.6452], ["C", "4e", 0.3939, 0.7345, 0.1866], ["H", "4e", 0.0693, 0.717, 0.4654], ["H", "4e", 0.0937, 0.6272, 0.0328], ["H", "4e", 0.1092, 0.2425, 0.8607], ["H", "4e", 0.1409, 0.0705, 0.1842], ["H", "4e", 0.2649, 0.512, 0.5424], ["H", "4e", 0.3245, 0.0652, 0.9202], ["H", "4e", 0.3014, 0.679, 0.2323], ["H", "4e", 0.4183, 0.5038, 0.7525], ["H", "4e", 0.4235, 0.6604, 0.1355], ["H", "4e", 0.4252, 0.2288, 0.7758], ["O", "4e", 0.1592, 0.0569, 0.9343], ["O", "4e", 0.3743, 0.5724, 0.5866], ["Br", "4e", 0.0418, 0.5808, 0.8038], ["Br", "4e", 0.3449, 0.1676, 0.5485]], "relaxed_in": "r²SCAN+rVV10", "starting_structure": "a measured one from the Crystallography Open Database"}, "values": {"electron_mass_mₑ": 2.9, "electron_masses_by_direction_mₑ": {"at 20° from c": 2.2, "at 20° from the normal to the bc plane": 3.3, "along b": 3.9}, "electron_density_of_states_mass_mₑ": 3.5, "effective_density_of_conduction_states_at_300_K_per_cm3": 1.7e+20, "conduction_bottom_at": "Γ", "distance_to_the_next_conduction_band_eV": 0.0, "hole_mass_mₑ": 7.7, "hole_masses_by_direction_mₑ": {"along b": 4.0, "at 2° from a": 9.4, "at 2° from the normal to the ab plane": 32}, "hole_density_of_states_mass_mₑ": 9.1, "effective_density_of_valence_states_at_300_K_per_cm3": 6.9e+20, "valence_top_at": "zone-boundary point k = (0.5, 0, 0)", "distance_to_the_next_valence_band_eV": 0.0}, "ground_state": {"method": "r²SCAN+rVV10", "program": "dft", "energy_above_hull_meV_per_atom": 150, "magnetic_order": "none"}, "notes_on_the_results": {"on_the_method": {"known_error": "We have no test on crystals of molecules or on bands as narrow as its holes', whose masses depend strongly on the functional, and whose real carriers often hop as small polarons."}}, "run_times": {"this_property": ["r²SCAN+rVV10 single point with band energies, 7 runs (76 atoms, 16 k-points): from 19 s (bands at 1 k-point) to 3.2 min (bands at 320 k-points) on 16 vCPUs, summing to 14 min.", "BoltzTraP2, band interpolation and Boltzmann transport (76 atoms, 16 bands, 482 irreducible k-points): 15 s on 4 vCPUs (AMD EPYC).", "Together these used 3.6 vCPU-hours."]}}